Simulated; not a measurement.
{"material": "amorphous Si₃N₄ on monolayer WS₂", "family": "amorphous insulators on monolayer channels", "design": {"channel": "WS2", "host": "Si", "guest": "Si", "share": 0.3, "nitrogen": 1}, "what": "one periodic stack of amorphous Si₃N₄ and monolayer WS₂, with two interfaces", "formula": "W12H8N88S24Si64", "method": "A stack is periodic, with one perfect trigonal prismatic sheet of 12 formula units between the two faces of a film of the insulator. The film was melted and quenched alone by the learned potential PET-MAD, with every mass set to 25 u, and four hydrogens on each face, which extra anions balance (two H₂O in an oxide). Restraints kept it within 21 Å, the anions apart, and each hydrogen on an anion near its face. That potential, with D3's dispersion, laid the sheet on the film and set the stack's height. Then r²SCAN+rVV10 relaxed its atoms for up to about eight steps at Γ, and r²SCAN at one other k-point lined up the sheet and the film's middle by the potentials at their atoms. The insulator's edges are medians over 4 cells of the glass alone, which PET-MAD quenched and r²SCAN relaxed. They are from PBE0 with 1/ε∞ of exact exchange, in one snapshot of PET-MAD's zero-point and 300 K vibrations. The sheet is cut from the 2H crystal, as r²SCAN+rVV10 relaxes that. Its edges are the free sheet's in HSE06, each moved as spin–orbit coupling moves r²SCAN's. The code is our DFT code, but for the crystal, the spin–orbit shifts and the glass's ε∞, which are VASP's.", "check_against_measurements": {"summary": "This method failed its check, against 20 barriers for holes by photoemission on MoS₂ and WS₂ of one or more layers. A change of insulator was 1.31 eV off (root mean square), where 0.5 was allowed and predicting no change gives 1.28. The values were 1.0 eV off, and the worst, one each of TiO₂ and ZnO, 2.5 eV. Three changes of channel on silica were 0.95 eV off, against 0.57. Six conduction edges by internal photoemission were from 0.4 eV too low to 1.4 eV too high. These figures are from before hydrogen was tethered to the anions in the melt. The channel's gap, which the barrier for electrons subtracts, is unchecked, as are the density, the permittivity and the bonds.", "properties": {}}, "caveats": ["The barriers rest on the dipoles of the film's faces, which the potential and the assumed amount of hydrogen set, and the standard errors leave that out. The potential feels no long-range field, and nothing keeps a film unpolarised. So a stack's barriers are for the film's middle, between faces whose own can differ by 2 eV. An insulator that is grown on a sheet may meet it quite differently, and its screening of the sheet's gap isn't included.", "A stack has a gap if r²SCAN gives it over 0.3 eV at its one k-point. The others are averaged in, and the mean is unsound if they are the majority.", "By our own rule, a cell is partly crystallised if its cations' strongest Bragg peak is over half a perfect crystal's. Glassy ones have 0.15 to 0.4 of it, and some lie between.", "The hybrid's gaps of these glasses can miss those of real films by about 2 eV either way. Silica's is 9.9 eV against a measured 8.9 (Afanas'ev and Stesmans, 2000).", "The quick quench leaves defects in some films, such as molecules of water, or silicon with under four anions."], "this_stack": {"electron_barrier_ev": 1.451, "hole_barrier_ev": 1.114, "r2scan_gap_at_one_k_point_ev": 1.289}, "mean_of_all_stacks": {"electron_barrier_ev": 1.307, "hole_barrier_ev": 1.258, "percent_with_a_gap": 62.5}, "partly_crystallised": false, "strongest_bragg_peak_of_the_cations": 0.192, "closest_pair_across_without_hydrogen": {"atoms": "S–N", "angstrom": 3.11}, "hydrogens_on_no_anion": 0, "oxygens_with_two_or_more_hydrogens": 0, "silicons_with_under_four_anions": 2, "quench_ps": 13.8, "structure_from_learned_potential": {"lattice_angstrom": [[10.97, 0.0, 0.0], [-5.485, 9.5, 0.0], [0.0, 0.0, 25.989]], "sites_fractional": [["W", 0.1611, 0.661, 0.0515], ["S", 0.8279, 0.3289, 0.99], ["S", 0.83, 0.3287, 0.1106], ["W", 0.3288, 0.9954, 0.0514], ["S", 0.9963, 0.6615, 0.9905], ["S", 0.9947, 0.6625, 0.111], ["W", 0.1636, 0.1625, 0.049], ["S", 0.8284, 0.8274, 0.9896], ["S", 0.8295, 0.8298, 0.1099], ["W", 0.3294, 0.4955, 0.0505], ["S", 0.9954, 0.1621, 0.989], ["S", 0.9952, 0.1608, 0.1072], ["W", 0.4964, 0.8287, 0.0514], ["S", 0.1634, 0.4969, 0.9902], ["S", 0.1615, 0.4937, 0.1108], ["W", 0.4956, 0.3293, 0.0508], ["S", 0.1634, 0.9943, 0.9899], ["S", 0.1606, 0.9963, 0.1101], ["W", 0.6621, 0.662, 0.0506], ["S", 0.331, 0.3305, 0.9896], ["S", 0.3276, 0.328, 0.1104], ["W", 0.8274, 0.9943, 0.0491], ["S", 0.496, 0.663, 0.9906], ["S", 0.4959, 0.6619, 0.1111], ["W", 0.6621, 0.1622, 0.0506], ["S", 0.3283, 0.8264, 0.9925], ["S", 0.3288, 0.8285, 0.1116], ["W", 0.829, 0.4955, 0.0507], ["S", 0.4948, 0.1623, 0.9912], ["S", 0.496, 0.1629, 0.1111], ["W", 0.9958, 0.8283, 0.0501], ["S", 0.6623, 0.4953, 0.9905], ["S", 0.6626, 0.4961, 0.1109], ["W", 0.9956, 0.3294, 0.0495], ["S", 0.6598, 0.9951, 0.99], ["S", 0.6638, 0.9969, 0.1106], ["N", 0.8392, 0.7995, 0.6733], ["N", 0.5192, 0.3483, 0.6167], ["Si", 0.5325, 0.5088, 0.5992], ["N", 0.7614, 0.5613, 0.3896], ["N", 0.9271, 0.0677, 0.5837], ["N", 0.7149, 0.5764, 0.5956], ["Si", 0.9207, 0.2584, 0.27], ["Si", 0.803, 0.6685, 0.7153], ["Si", 0.1182, 0.0077, 0.422], ["Si", 0.7087, 0.3941, 0.4084], ["N", 0.1065, 0.2974, 0.7421], ["N", 0.0294, 0.8479, 0.3877], ["N", 0.1549, 0.444, 0.8304], ["Si", 0.6981, 0.43, 0.6296], ["N", 0.8985, 0.9825, 0.4931], ["N", 0.7864, 0.3327, 0.618], ["N", 0.4806, 0.8974, 0.267], ["N", 0.8595, 0.9575, 0.7578], ["N", 0.2735, 0.5918, 0.2953], ["Si", 0.1122, 0.218, 0.3557], ["Si", 0.143, 0.0722, 0.8204], ["N", 0.4998, 0.905, 0.6427], ["N", 0.752, 0.5049, 0.6906], ["N", 0.7102, 0.4252, 0.296], ["Si", 0.3309, 0.5646, 0.8157], ["N", 0.9254, 0.3836, 0.7173], ["N", 0.2146, 0.1044, 0.7591], ["N", 0.4729, 0.1434, 0.3077], ["Si", 0.5372, 0.5474, 0.7857], ["Si", 0.3456, 0.063, 0.7452], ["Si", 0.954, 0.3908, 0.5893], ["N", 0.2255, 0.3951, 0.3764], ["N", 0.7752, 0.8919, 0.847], ["Si", 0.1141, 0.8679, 0.2601], ["Si", 0.8078, 0.752, 0.6071], ["N", 0.0461, 0.69, 0.2493], ["N", 0.5511, 0.3002, 0.8685], ["N", 0.9727, 0.821, 0.5769], ["N", 0.4827, 0.0491, 0.4897], ["Si", 0.8133, 0.8412, 0.2758], ["N", 0.2657, 0.5563, 0.471], ["N", 0.9491, 0.2981, 0.5348], ["Si", 0.0572, 0.1191, 0.2697], ["N", 0.157, 0.0047, 0.4878], ["N", 0.7408, 0.9045, 0.2304], ["Si", 0.886, 0.9695, 0.6934], ["Si", 0.3221, 0.3162, 0.5314], ["N", 0.0212, 0.0883, 0.4042], ["Si", 0.6606, 0.2463, 0.3081], ["N", 0.4077, 0.2248, 0.5076], ["N", 0.7691, 0.0243, 0.6641], ["Si", 0.3078, 0.0107, 0.5222], ["N", 0.9357, 0.7469, 0.475], ["N", 0.5382, 0.3174, 0.4273], ["Si", 0.36, 0.1989, 0.6294], ["N", 0.3822, 0.9739, 0.887], ["N", 0.0003, 0.555, 0.494], ["Si", 0.8183, 0.236, 0.6638], ["N", 0.4367, 0.7061, 0.3842], ["N", 0.5005, 0.3801, 0.7821], ["Si", 0.2189, 0.6401, 0.6252], ["Si", 0.86, 0.491, 0.7348], ["N", 0.0539, 0.5674, 0.5976], ["Si", 0.3461, 0.7179, 0.4365], ["Si", 0.31, 0.1075, 0.3334], ["Si", 0.9885, 0.8929, 0.5131], ["Si", 0.6114, 0.7521, 0.3659], ["N", 0.7629, 0.3811, 0.7845], ["N", 0.0022, 0.2997, 0.6387], ["N", 0.802, 0.6824, 0.2925], ["Si", 0.8053, 0.2205, 0.4165], ["Si", 0.0809, 0.3956, 0.6964], ["Si", 0.3648, 0.2541, 0.4426], ["Si", 0.3847, 0.6252, 0.5223], ["Si", 0.3562, 0.5511, 0.3455], ["N", 0.2718, 0.9703, 0.229], ["N", 0.3763, 0.0849, 0.6803], ["N", 0.2283, 0.542, 0.6773], ["Si", 0.8934, 0.5725, 0.2874], ["N", 0.4356, 0.4974, 0.5436], ["Si", 0.8829, 0.1125, 0.5266], ["Si", 0.7913, 0.2529, 0.7613], ["Si", 0.6052, 0.9822, 0.6971], ["N", 0.7347, 0.2768, 0.3703], ["N", 0.4964, 0.5977, 0.6495], ["Si", 0.5931, 0.3072, 0.8029], ["Si", 0.1801, 0.2019, 0.7166], ["N", 0.5343, 0.8928, 0.7492], ["N", 0.9599, 0.6687, 0.7434], ["Si", 0.4216, 0.1234, 0.8576], ["Si", 0.4253, 0.3482, 0.8474], ["N", 0.0127, 0.2084, 0.2261], ["Si", 0.7503, 0.9797, 0.5973], ["N", 0.748, 0.3134, 0.4652], ["Si", 0.8353, 0.8237, 0.801], ["N", 0.7338, 0.1558, 0.2749], ["N", 0.7033, 0.0369, 0.5433], ["N", 0.406, 0.559, 0.7543], ["N", 0.9988, 0.939, 0.2618], ["N", 0.733, 0.0498, 0.4388], ["Si", 0.1754, 0.3952, 0.4398], ["Si", 0.8472, 0.9801, 0.4296], ["Si", 0.3904, 0.9767, 0.2754], ["N", 0.2882, 0.1674, 0.8589], ["N", 0.3139, 0.3206, 0.6811], ["Si", 0.8626, 0.0462, 0.8134], ["Si", 0.1324, 0.78, 0.3677], ["N", 0.6771, 0.8033, 0.5934], ["N", 0.5314, 0.5738, 0.339], ["Si", 0.0888, 0.7193, 0.4777], ["N", 0.4778, 0.1268, 0.7924], ["Si", 0.36, 0.9544, 0.6355], ["Si", 0.3637, 0.4972, 0.6918], ["N", 0.2619, 0.8785, 0.763], ["N", 0.2294, 0.2276, 0.5862], ["Si", 0.6536, 0.9625, 0.2723], ["N", 0.2072, 0.1753, 0.31], ["N", 0.347, 0.0555, 0.5876], ["N", 0.2849, 0.121, 0.3986], ["N", 0.0368, 0.1377, 0.8327], ["N", 0.0317, 0.6181, 0.3401], ["Si", 0.386, 0.8258, 0.7791], ["Si", 0.6717, 0.5463, 0.3266], ["N", 0.0219, 0.8775, 0.8142], ["N", 0.7179, 0.6663, 0.7728], ["N", 0.9849, 0.3245, 0.4346], ["Si", 0.5077, 0.7482, 0.62], ["N", 0.054, 0.0881, 0.6734], ["Si", 0.0721, 0.1762, 0.6168], ["N", 0.2148, 0.764, 0.4241], ["N", 0.9793, 0.1833, 0.3158], ["Si", 0.0933, 0.7516, 0.5833], ["Si", 0.0892, 0.8039, 0.775], ["Si", 0.5577, 0.227, 0.4802], ["N", 0.2324, 0.9165, 0.3194], ["N", 0.3375, 0.717, 0.8269], ["N", 0.7529, 0.8035, 0.4107], ["N", 0.1962, 0.8173, 0.529], ["N", 0.9632, 0.4293, 0.27], ["Si", 0.5875, 0.9704, 0.4916], ["Si", 0.8614, 0.7289, 0.4154], ["Si", 0.9321, 0.3925, 0.4848], ["N", 0.4742, 0.7912, 0.4869], ["N", 0.4457, 0.5166, 0.8473], ["Si", 0.0526, 0.286, 0.805], ["N", 0.6877, 0.163, 0.7104], ["N", 0.2524, 0.3073, 0.4702], ["N", 0.2103, 0.793, 0.6362], ["N", 0.8626, 0.1998, 0.8059], ["N", 0.3564, 0.6751, 0.5828], ["Si", 0.109, 0.5787, 0.2881], ["N", 0.704, 0.8771, 0.32], ["H", 0.0194, 0.2146, 0.1874], ["H", 0.7783, 0.9385, 0.1947], ["H", 0.3509, 0.685, 0.2788], ["H", 0.2873, 0.9761, 0.1907], ["H", 0.776, 0.88, 0.8856], ["H", 0.3352, 0.9491, 0.9217], ["H", 0.3957, 0.8948, 0.8732], ["H", 0.1238, 0.476, 0.8619]]}, "structure_after_r2scan": {"lattice_angstrom": [[10.97, 0.0, 0.0], [-5.485, 9.5, 0.0], [0.0, 0.0, 25.989]], "sites_fractional": [["W", 0.1215, 0.6238, 0.0504], ["S", 0.7885, 0.2914, 0.9891], ["S", 0.7899, 0.2911, 0.1103], ["W", 0.2892, 0.9577, 0.0502], ["S", 0.9556, 0.6235, 0.9893], ["S", 0.955, 0.6246, 0.1105], ["W", 0.123, 0.1244, 0.0487], ["S", 0.7882, 0.7894, 0.9888], ["S", 0.7895, 0.7914, 0.1097], ["W", 0.2889, 0.4581, 0.05], ["S", 0.9555, 0.1243, 0.9883], ["S", 0.9545, 0.1222, 0.1079], ["W", 0.4557, 0.791, 0.0502], ["S", 0.1228, 0.4586, 0.9893], ["S", 0.1213, 0.4567, 0.1104], ["W", 0.4559, 0.2925, 0.0505], ["S", 0.1233, 0.9571, 0.9889], ["S", 0.1212, 0.9578, 0.1098], ["W", 0.622, 0.6242, 0.05], ["S", 0.2907, 0.2931, 0.9893], ["S", 0.2874, 0.2904, 0.1103], ["W", 0.7877, 0.9565, 0.0487], ["S", 0.4555, 0.6247, 0.9897], ["S", 0.4556, 0.6244, 0.1107], ["W", 0.6232, 0.1247, 0.0498], ["S", 0.2883, 0.7895, 0.9904], ["S", 0.2887, 0.7906, 0.1109], ["W", 0.7889, 0.4577, 0.0499], ["S", 0.4565, 0.127, 0.9908], ["S", 0.457, 0.1253, 0.1105], ["W", 0.9557, 0.7905, 0.0493], ["S", 0.6221, 0.4581, 0.9897], ["S", 0.623, 0.4587, 0.1108], ["W", 0.9554, 0.2911, 0.0491], ["S", 0.6205, 0.9572, 0.9889], ["S", 0.6231, 0.9579, 0.1101], ["N", 0.8474, 0.8065, 0.6737], ["N", 0.5282, 0.3566, 0.6172], ["Si", 0.5413, 0.5169, 0.5995], ["N", 0.7711, 0.5706, 0.3886], ["N", 0.9355, 0.0773, 0.5839], ["N", 0.7241, 0.5845, 0.5966], ["Si", 0.9317, 0.2692, 0.2689], ["Si", 0.8095, 0.6748, 0.7154], ["Si", 0.1282, 0.017, 0.4212], ["Si", 0.7174, 0.4034, 0.4079], ["N", 0.1145, 0.3048, 0.7428], ["N", 0.0388, 0.8563, 0.3875], ["N", 0.1616, 0.4516, 0.831], ["Si", 0.7064, 0.4378, 0.6299], ["N", 0.9082, 0.991, 0.4931], ["N", 0.7957, 0.3415, 0.6185], ["N", 0.4912, 0.9074, 0.2665], ["N", 0.867, 0.9632, 0.7584], ["N", 0.2851, 0.602, 0.2948], ["Si", 0.1226, 0.228, 0.3553], ["Si", 0.1493, 0.0785, 0.8213], ["N", 0.5088, 0.912, 0.6431], ["N", 0.7605, 0.5117, 0.6912], ["N", 0.7208, 0.4348, 0.2951], ["Si", 0.3385, 0.5721, 0.8167], ["N", 0.9342, 0.391, 0.7182], ["N", 0.2224, 0.1107, 0.7601], ["N", 0.4842, 0.1524, 0.3082], ["Si", 0.545, 0.5546, 0.7867], ["Si", 0.3539, 0.0701, 0.7459], ["Si", 0.9624, 0.4, 0.5891], ["N", 0.2369, 0.405, 0.3763], ["N", 0.7816, 0.8989, 0.8473], ["Si", 0.1254, 0.8783, 0.2598], ["Si", 0.8174, 0.7605, 0.6071], ["N", 0.0594, 0.701, 0.2485], ["N", 0.5564, 0.3033, 0.8696], ["N", 0.9818, 0.829, 0.5768], ["N", 0.4931, 0.059, 0.4894], ["Si", 0.8246, 0.8517, 0.2752], ["N", 0.2776, 0.5654, 0.4707], ["N", 0.9571, 0.3065, 0.535], ["Si", 0.0686, 0.1294, 0.2693], ["N", 0.1662, 0.0124, 0.4872], ["N", 0.7548, 0.9181, 0.2298], ["Si", 0.8944, 0.9765, 0.6938], ["Si", 0.3318, 0.325, 0.5313], ["N", 0.0309, 0.0978, 0.4038], ["Si", 0.6717, 0.2559, 0.3074], ["N", 0.4154, 0.2316, 0.508], ["N", 0.7788, 0.0315, 0.6646], ["Si", 0.3174, 0.0205, 0.522], ["N", 0.943, 0.7524, 0.475], ["N", 0.5486, 0.3293, 0.4287], ["Si", 0.3693, 0.2069, 0.6296], ["N", 0.3689, 0.9712, 0.8855], ["N", 0.0157, 0.5654, 0.4973], ["Si", 0.8278, 0.2453, 0.6643], ["N", 0.4475, 0.7156, 0.3841], ["N", 0.5104, 0.3881, 0.7837], ["Si", 0.228, 0.6491, 0.6259], ["Si", 0.8683, 0.4984, 0.7356], ["N", 0.0625, 0.5764, 0.5992], ["Si", 0.3566, 0.727, 0.4365], ["Si", 0.321, 0.1172, 0.3332], ["Si", 0.9972, 0.8999, 0.5124], ["Si", 0.6218, 0.7612, 0.3657], ["N", 0.7711, 0.3884, 0.7854], ["N", 0.0112, 0.3086, 0.6393], ["N", 0.8122, 0.6917, 0.2908], ["Si", 0.8152, 0.2311, 0.4165], ["Si", 0.0903, 0.4037, 0.6967], ["Si", 0.3736, 0.2628, 0.4425], ["Si", 0.3947, 0.6345, 0.5221], ["Si", 0.3676, 0.561, 0.3449], ["N", 0.2832, 0.9829, 0.229], ["N", 0.3845, 0.0925, 0.6809], ["N", 0.2377, 0.5507, 0.6781], ["Si", 0.9047, 0.582, 0.2861], ["N", 0.445, 0.5063, 0.5441], ["Si", 0.8913, 0.1211, 0.5262], ["Si", 0.7978, 0.2595, 0.7616], ["Si", 0.6145, 0.99, 0.6971], ["N", 0.7434, 0.285, 0.37], ["N", 0.505, 0.6046, 0.6501], ["Si", 0.6019, 0.314, 0.8043], ["Si", 0.1882, 0.2087, 0.7173], ["N", 0.5434, 0.8997, 0.7493], ["N", 0.9676, 0.6756, 0.7443], ["Si", 0.4254, 0.1277, 0.8582], ["Si", 0.4333, 0.3548, 0.8484], ["N", 0.0271, 0.2212, 0.2253], ["Si", 0.7593, 0.9878, 0.5974], ["N", 0.7584, 0.3248, 0.4652], ["Si", 0.8433, 0.8303, 0.8018], ["N", 0.745, 0.1661, 0.2738], ["N", 0.712, 0.0441, 0.5436], ["N", 0.4133, 0.5656, 0.7555], ["N", 0.0097, 0.949, 0.2616], ["N", 0.7446, 0.0607, 0.4398], ["Si", 0.1852, 0.4046, 0.4395], ["Si", 0.8575, 0.9894, 0.4295], ["Si", 0.4012, 0.9868, 0.2752], ["N", 0.295, 0.1752, 0.8596], ["N", 0.3234, 0.3283, 0.6826], ["Si", 0.8697, 0.0532, 0.8136], ["Si", 0.1422, 0.7885, 0.3675], ["N", 0.6857, 0.8109, 0.5942], ["N", 0.5422, 0.5832, 0.3388], ["Si", 0.0996, 0.7278, 0.4777], ["N", 0.4863, 0.1334, 0.7934], ["Si", 0.3701, 0.9633, 0.6357], ["Si", 0.3729, 0.505, 0.6925], ["N", 0.2704, 0.886, 0.7633], ["N", 0.2393, 0.2372, 0.5871], ["Si", 0.6644, 0.9727, 0.2716], ["N", 0.2174, 0.1844, 0.3101], ["N", 0.3577, 0.0649, 0.588], ["N", 0.2959, 0.1301, 0.3986], ["N", 0.0438, 0.1451, 0.8329], ["N", 0.0424, 0.6272, 0.3397], ["Si", 0.3949, 0.8336, 0.779], ["Si", 0.6833, 0.5566, 0.3257], ["N", 0.0295, 0.8839, 0.8153], ["N", 0.7258, 0.6728, 0.7737], ["N", 0.9954, 0.3373, 0.4341], ["Si", 0.5163, 0.7552, 0.6203], ["N", 0.0625, 0.0957, 0.6739], ["Si", 0.0803, 0.1841, 0.6171], ["N", 0.2245, 0.772, 0.4243], ["N", 0.9912, 0.1953, 0.315], ["Si", 0.1033, 0.7606, 0.5834], ["Si", 0.0976, 0.8102, 0.776], ["Si", 0.5673, 0.2368, 0.4803], ["N", 0.2435, 0.9264, 0.3195], ["N", 0.3467, 0.7256, 0.8273], ["N", 0.7628, 0.8126, 0.4106], ["N", 0.2058, 0.828, 0.5294], ["N", 0.9737, 0.4404, 0.2686], ["Si", 0.597, 0.9797, 0.4916], ["Si", 0.871, 0.7374, 0.4151], ["Si", 0.9428, 0.4037, 0.4848], ["N", 0.4836, 0.8003, 0.4875], ["N", 0.4523, 0.5229, 0.8485], ["Si", 0.0596, 0.2934, 0.8054], ["N", 0.6958, 0.1704, 0.7104], ["N", 0.2624, 0.3169, 0.4704], ["N", 0.2202, 0.8025, 0.6364], ["N", 0.8694, 0.2063, 0.8061], ["N", 0.3648, 0.6824, 0.5833], ["Si", 0.1203, 0.5889, 0.2873], ["N", 0.7126, 0.8843, 0.319], ["H", 0.0337, 0.2261, 0.1867], ["H", 0.8004, 0.9605, 0.1957], ["H", 0.3618, 0.697, 0.2789], ["H", 0.3003, 0.9909, 0.1908], ["H", 0.7821, 0.8885, 0.886], ["H", 0.3024, 0.9414, 0.9157], ["H", 0.389, 0.8936, 0.8751], ["H", 0.1327, 0.4814, 0.8636]]}, "definitions": "The barrier for holes is the channel's valence edge less the insulator's, and that for electrons is the insulator's conduction edge less the channel's. By our own rule, the glass's valence edge passes over one filled level for every 20 anions, which in oxides usually puts it 0.2 to 0.7 eV under the highest, and with nitrogen can put it further. Its conduction edge passes over up to as many empty levels that are spread over fewer than ten atoms.", "run_times": ["r²SCAN and HSE06 on the channel in our DFT code, 2 runs (3 to 12 atoms): 22 to 28 s each on 16 vCPUs (AMD EPYC, Intel Xeon).", "melt, quench and vibrations of the glass with PET-MAD, 6 runs (133 atoms): 1,193 to 2,616 s each on 4 vCPUs (AMD EPYC, Intel Xeon).", "r²SCAN relaxation of the glass in our DFT code, 4 runs (133 atoms): 79 to 290 s each on 16 vCPUs (AMD EPYC, Intel Xeon).", "levels of the glass in our DFT code, once with HSE06 and twice with dielectric-dependent PBE0, 4 runs (133 atoms): 159 to 554 s each on 16 vCPUs (AMD EPYC).", "r²SCAN relaxation of the glass in our DFT code, with no result, 2 runs: 426 to 489 s each on 16 vCPUs (AMD EPYC, Intel Xeon).", "melt and quench of the film with PET-MAD, 16 runs (160 atoms): 2,621 to 3,256 s each on 4 vCPUs (AMD EPYC).", "relaxation of the sheet on the film with PET-MAD and D3, 16 runs (196 atoms): 550 to 832 s each on 4 vCPUs (AMD EPYC).", "r²SCAN+rVV10 relaxation of the stack in our DFT code, 16 runs (196 atoms): 64 to 168 s each on 16 vCPUs (AMD EPYC, Intel Xeon)."]}